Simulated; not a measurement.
{"formula": "HfRh4Zn2Al", "space_group": "P4/mmm", "property": "plasma frequency and Fermi velocity", "method": {"name": "r²SCAN", "program": "The DFT code and BoltzTraP2 26.3.1", "known_error": "In our tests on 28 metals, its plasma frequencies missed the measured ones by 13% in the median and were mostly too high, most of all in the magnets Fe and FeSn, at 1.7 and 2.6 times the measured."}, "notes": ["BoltzTraP2 interpolated the bands from 180 irreducible k-points. The sums over the Fermi surface are at 300 K, without spin–orbit coupling. The plasma frequency is Drude's, unscreened. All electrons are taken to have one mean free path λ, which isn't calculated. Correlations that make electrons heavier are left out."], "structure": {"cell": {"a": 4.291, "c": 6.147}, "sites": [["Hf", "1a", 0, 0, 0], ["Rh", "4i", 0, 0.5, 0.2623], ["Zn", "1b", 0, 0, 0.5], ["Zn", "1c", 0.5, 0.5, 0], ["Al", "1d", 0.5, 0.5, 0.5]], "relaxed_in": "r²SCAN", "starting_structure": "a calculated one from the Open Quantum Materials Database"}, "values": {"plasma_frequency_eV": 4.08, "rms_fermi_velocity_1e5_m_per_s": 6.31, "resistivity_times_mean_free_path_1e-16_ohm_m2": 21.1, "lowest_plasma_frequency_eV": 3.97, "highest_plasma_frequency_eV": 4.3, "resistivity_times_mean_free_path_along_best_axis_1e-16_ohm_m2": 19.7, "resistivity_times_mean_free_path_along_worst_axis_1e-16_ohm_m2": 21.9}, "ground_state": {"method": "r²SCAN", "program": "dft", "energy_above_hull_meV_per_atom": 0, "magnetic_order": "none"}, "notes_on_the_results": {"notes": ["The plasma frequency is 3.97 eV in the ab plane and 4.30 along c, with a root mean square of 4.08. On their own k-mesh, these sums have 0.23 states per eV and atom at the Fermi level.", "The resistivity times λ is 21.9 × 10⁻¹⁶ Ω m² in the ab plane and 19.7 along c, with a harmonic mean of 21.1."]}, "run_times": {"this_property": ["r²SCAN single point with band energies, 2 runs (8 atoms, 392 k-points): 12 s (bands at 75 k-points) and 13 s (bands at 180 k-points) on 4 vCPUs (AMD EPYC).", "r²SCAN single point with band energies (8 atoms, 392 k-points, bands at 320 k-points): 11 s on 16 vCPUs (AMD EPYC).", "BoltzTraP2, band interpolation and Boltzmann transport, 2 runs (8 atoms): 9 s (7 bands, 180 irreducible k-points) and 11 s (6 bands, 75 irreducible k-points) on 4 vCPUs (Intel Xeon).", "Together these used 5.9 vCPU-minutes."]}}